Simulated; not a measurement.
{"formula": "CdZnS2", "space_group": "Pmc2_1", "property": "self-trapping of a carrier as a small polaron", "of": {"carrier": "hole"}, "method": {"name": "r²SCAN supercell at one k-point, searched from several distortions in PBEsol, with the carrier's self-interaction avoided by taking its energy from an orbital of the distorted, neutral cell and its forces from a run with a twentieth of it", "program": "VASP 6.6.1, with our DFT code for the permittivities", "known_error": "In 34 cases in oxides and halides, of which only three were free holes, it agreed with measurement on whether a carrier traps itself."}, "notes": ["A starting distortion around a single atom was calculated for S, and for no other element.", "The remaining notes are on the crystal's structure and ground state.", "The gap in r²SCAN is typically 20 to 30% too narrow, by our tests."], "caution": "Some of these results are doubtful; see the notes after them.", "values": {"trapping_energy_eV": 0.0}, "structure": {"cell": {"a": 3.951, "b": 6.937, "c": 6.516}, "sites": [["Cd", "2a", 0, 0.1718, 0], ["Zn", "2b", 0.5, 0.338, 0.4961], ["S", "2a", 0, 0.1803, 0.3903], ["S", "2b", 0.5, 0.3533, 0.8548]], "relaxed_in": "r²SCAN", "starting_structure": "a calculated one from the Alexandria database"}, "ground_state": {"method": "r²SCAN", "program": "our DFT code", "energy_above_hull_meV_per_atom": 13, "magnetic_order": "none"}, "notes_on_the_results": {"notes": ["The supercell has 48 atoms, and its images lie 9.5 Å apart. In that cell, at one mean-value k-point, away from Γ, VASP relaxed four starting distortions with PBEsol, in which none bound the hole, and then the likeliest of them with r²SCAN. In r²SCAN, at that k-point, the undistorted cell's highest filled orbital is 76% on S, 13% on Zn and 11% on Cd, counting only what lies within spheres about the atoms.", "No self-trapped hole was found. From the likeliest starting structure it spread too far to count as localised in both functionals, even when the forces that it exerts on the atoms were artificially increased. So the trapping energy is given as 0. A large polaron, wider than the cell, isn't ruled out.", "Another form of this crystal is 5 meV per atom lower, so this one may be unstable to a distortion that this supercell can't hold."]}, "run_times": {"this_property": ["Our DFT code, r²SCAN single point (8 atoms, 54 k-points): 10 s on 4 vCPUs (AMD EPYC).", "Our DFT code, r²SCAN DFPT Γ-point phonons, permittivity and Born charges with their ground state (8 atoms, 90 k-points, further k-points of its own for the field's response): 36 s on 16 vCPUs (AMD EPYC).", "pydefect, finite-size charge corrections, 2 runs: 2 to 3 s each on 4 vCPUs (Intel Xeon)."]}}